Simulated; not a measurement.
{"formula": "Mg5CdS6", "space_group": "C2/m", "property": "point defect", "of": {"defect": "S vacancy", "site": ["S", "8j", 0.2448, 0.1704, 0.2466]}, "method": {"name": "HSE06 supercell at one k-point, with the atoms held where r²SCAN left them after a search in PBEsol, and corrected for its size", "program": "VASP 6.6.1, with our DFT code for the band gap and the permittivities, and pydefect 0.10.1 for the correction", "known_error": "Seven anion vacancies' levels were 0.5 eV from measured ones on average."}, "notes": ["Charges from +2 to 0 were calculated, in a supercell of 48 atoms whose images lie 9.8 Å apart. There, at one mean-value k-point, away from Γ, VASP relaxed nine defect structures with PBEsol, and then, with r²SCAN, the best at each charge that the defect held. A relaxation stops, often at its first step in the second functional, once it is predicted to gain under 4 meV more in the first or 8 meV in the second, and that gain is counted. One that runs out of steps may have up to 50 meV left. The size correction (after Kumagai and Oba) uses a static permittivity of 16.6 to 16.9 by axis. Of two sites it is on the one that is lowest at a charge of +2, by 0.18 eV in PBEsol. Its other charges were started only there, and on another site its levels may differ.", "Only the nearest neighbours are listed, so longer bonds may be left out.", "The remaining notes are on the crystal's structure and ground state.", "The gap in r²SCAN is typically 20 to 30% too narrow, by our tests."], "caution": "Some of these results are doubtful; see the notes after them.", "values": {"host_band_gap_eV": 3.06, "stable_charges": [2, 0], "further_charges_may_be_stable": true, "transition_levels": [{"charges": "+2/0", "above_valence_band_eV": 1.79, "below_conduction_band_eV": 1.28}]}, "structure": {"cell": {"a": 6.436, "b": 11.143, "c": 6.434, "beta": 109.52}, "sites": [["Mg", "2a", 0, 0, 0], ["Mg", "4g", 0, 0.3349, 0], ["Mg", "4h", 0, 0.1674, 0.5], ["Cd", "2d", 0, 0.5, 0.5], ["S", "4i", 0.244, 0, 0.7561], ["S", "8j", 0.2448, 0.1704, 0.2466]], "relaxed_in": "r²SCAN", "starting_structure": "a calculated one from the Alexandria database"}, "ground_state": {"method": "r²SCAN", "program": "our DFT code", "energy_above_hull_meV_per_atom": 26, "magnetic_order": "none"}, "notes_on_the_results": {"notes": ["VASP then ran HSE06 on three of the defect's structures and on the perfect cell, with the atoms held. Those are the states that were stable in r²SCAN or might become so, and the hybrid hasn't tested any other charge. The valence-band top is the perfect cell's highest level, moved by r²SCAN's step from its k-point to the true top, and the gap of 3.1 eV is HSE06's by our DFT code.", "As the Fermi level rises through the gap, the defect's charge goes from +2 to 0. (+2/0) lies 1.79 eV above the valence-band top and 1.28 eV below the conduction-band bottom. It takes more than one electron at once (negative U), and there the charge +1 lies 0.30 eV higher. No negative state was found to be stable in the gap.", "Counting from the valence-band top, the study from r²SCAN's energies, in the same gap, has (+2/0) at 1.80 eV.", "At a charge of +2, its 5 nearest Mg (at first 2.59 to 2.64 Å away) move about 0.3 Å outwards, and its nearest Cd (at first 2.68 Å away) moves about 0.2 Å outwards. At a charge of 0, one Cd atom nearby moves 1.2 Å towards the site, and then has 4 S at 2.90 to 3.02 Å and 4 Mg at 3.07 to 3.11 Å.", "No run was made at a negative charge, since the search stops where PBEsol shows no level of the defect's own for more electrons, so such a state isn't ruled out.", "HSE06 often makes so wide a gap too narrow, by a few tenths of an eV or, in the widest, by over 2 eV, so levels may lie further from one edge or both than is given, and one just inside the true gap may be missed."]}, "run_times": {"this_property": ["Our DFT code, r²SCAN single point (12 atoms, 36 k-points): 10 s on 4 vCPUs (AMD EPYC).", "Our DFT code, HSE06 single point with band energies (12 atoms, 36 k-points, bands at 3 k-points): 44 s on 16 vCPUs (AMD EPYC).", "Our DFT code, r²SCAN single point with band energies (12 atoms, 100 k-points, bands at 4 k-points): 17 s on 4 vCPUs (AMD EPYC).", "Our DFT code, r²SCAN DFPT Γ-point phonons, permittivity and Born charges with their ground state (12 atoms, 80 k-points, further k-points of its own for the field's response): 46 s on 16 vCPUs (AMD EPYC).", "pydefect, finite-size charge corrections, 10 runs: 2 to 3 s each on 4 vCPUs (AMD EPYC), summing to 21 s.", "Its runs, timed or not, include those on the perfect crystal, and the semilocal search for the defect's structures."]}}